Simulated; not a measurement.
{"formula": "ZnPdScO4", "space_group": "C2/c", "property": "Bader charges", "method": {"name": "r²SCAN, with Bader's analysis of the density", "program": "our DFT code", "known_error": "In our tests on over 100 crystals, our DFT code's and VASP's mean charges of an element differed by 0.01 e in the median, and by about 0.3 e at most, in perchlorates, where our DFT code's match a calculation with all the electrons."}, "notes": ["Sites are numbered by element in the order of the structure's list, and are given only where an element's atoms differ by 0.05 e or more.", "A Bader charge is not an oxidation state: in a salt it's usually smaller, and in an alloy it also counts how the atoms share the space.", "Our own script averages the atoms' charges, and gives any maximum of the density on a bond between two like atoms of a non-metal or metalloid to those atoms.", "The remaining notes are on the crystal's structure and ground state.", "r²SCAN can choose the wrong magnetic order, or give one to a crystal that really has none."], "caution": "The crystal's structure or ground state is in some doubt; see the notes after the results.", "values": {"mean_charges_e": {"Zn": 1.35, "Pd": 1.21, "Sc": 2.09, "O": -1.16}, "charges_of_unlike_sites_e": {"O1": -1.21, "O2": -1.11}, "mean_basin_volumes_Å3": {"Zn": 11.1, "Pd": 12.4, "Sc": 8.2, "O": 12.6}}, "structure": {"cell": {"a": 8.584, "b": 8.464, "c": 6.197, "beta": 133.33}, "sites": [["Zn", "4e", 0, 0.3649, 0.25], ["Pd", "4a", 0, 0, 0], ["Sc", "4c", 0.25, 0.25, 0], ["O", "8f", 0.0088, 0.2414, 0.5293], ["O", "8f", 0.2434, 0.0029, 0.0103]], "relaxed_in": "r²SCAN", "starting_structure": "a calculated one from the Alexandria database"}, "ground_state": {"method": "r²SCAN", "program": "our DFT code", "energy_above_hull_meV_per_atom": 84, "magnetic_order": "antiferromagnetic"}, "notes_on_the_results": {"notes": ["The remaining notes are on the crystal's structure and ground state.", "The crystal's relaxation began in space group Imma with 14 atoms in the primitive cell, and didn't keep that symmetry.", "Without a U, the gap in r²SCAN of a compound with moments on an open d shell can be several times too narrow."]}, "run_times": {"this_property": ["Our DFT code, r²SCAN single point with Bader charges (28 atoms, 256 k-points, spin-polarised): 71 s on 16 vCPUs (AMD EPYC)."]}}